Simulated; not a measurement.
{"material": "amorphous Ga₀.₈La₀.₂O₁.₅ on 4H-SiC", "family": "amorphous insulators on GaN and silicon carbide", "design": {"channel": "4H-SiC", "host": "Ga", "guest": "La", "share": 0.2, "nitrogen": 0}, "what": "one cell of amorphous Ga₀.₈La₀.₂O₁.₅", "formula": "Ga37La9O69", "method": "Quenched from the melt with the learned potential PET-MAD, which also gave the vibrations, and relaxed with its cell in r²SCAN (our DFT code). The gap with vibrations is from one snapshot, so its difference from the gap at rest is noisy. A gap is at Γ. It passes over one filled level for every 20 anions, and up to as many empty ones that are spread over fewer than ten atoms. The optical permittivity is from r²SCAN in VASP.", "check_against_measurements": {"summary": "Barriers for holes were compared with 18 photoemission values from three groups, mostly of simple oxides on GaN. A change of insulator within one group's values was 0.63 eV off, against 1.03 eV for predicting no change, but among the metal oxides alone it was hardly better than predicting no change. Barriers for electrons failed the same check (1.6 eV off, no better than no change), and oxynitrides, the interface's own dipole and the other properties are unchecked.", "properties": {"barrier for holes": {"bar": "missed, with an error in a change of 0.63 eV, where 0.5 was allowed and predicting no change gives 1.03", "least_change_taken_as_resolved": "0.65 eV"}}, "failed": {"barrier for electrons": "an error in a change of 1.63 eV, against a bar of 0.50 and 1.60 for predicting no change"}}, "known_limit": "Against 12 measured cases on GaN and SiC, ten of this method's conduction edges were within about 0.8 eV, as often high as low. MgO's was about 3 eV too low, and that of an oxide of Al and Ti 1.5 eV too high. So a change in the barrier for electrons between insulators was no better than predicting none.", "caveats": ["By our own rule, a cell is partly crystallised if its cations' strongest Bragg peak is over half a perfect crystal's. Glassy ones have 0.15 to 0.4 of it, and some lie between.", "The hybrid's gaps of these glasses can miss those of real films by about 2 eV either way. Silica's is 9.9 eV against a measured 8.9 (Afanas'ev and Stesmans, 2000), and MgO's barriers on GaN are 2.3 eV for holes and 0.1 for electrons, against a measured 1.2 and 2.8 (Supardan and colleagues, 2019)."], "quench_ps": 14.7, "partly_crystallised": false, "density_g_cm3": 5.247, "optical_permittivity_zz": 3.467, "gap_ev": {"r2scan": 3.144, "hse06": 4.245, "dielectric_dependent_pbe0": 5.356, "dielectric_dependent_pbe0_with_vibrations": 5.09}, "cations": {"Ga": {"anions_around": 4.378, "median_bond_angstrom": 1.874}, "La": {"anions_around": 6.889, "median_bond_angstrom": 2.486}}, "largest_force_left_ev_angstrom": 0.042, "structure_from_learned_potential": {"lattice_angstrom": [[11.628, 0.0, 0.0], [0.0, 11.628, 0.0], [0.0, 0.0, 11.628]], "sites_fractional": [["La", 0.6508, 0.2289, 0.473], ["Ga", 0.4008, 0.0501, 0.0761], ["Ga", 0.1377, 0.6474, 0.1804], ["Ga", 0.0546, 0.4655, 0.8075], ["Ga", 0.6875, 0.2805, 0.7683], ["O", 0.2299, 0.6893, 0.0577], ["O", 0.0988, 0.9049, 0.0549], ["O", 0.1616, 0.3398, 0.1494], ["Ga", 0.4024, 0.0937, 0.5944], ["La", 0.572, 0.9234, 0.2994], ["O", 0.963, 0.7383, 0.9342], ["O", 0.309, 0.6084, 0.8603], ["Ga", 0.2161, 0.006, 0.7481], ["O", 0.2788, 0.1777, 0.6824], ["O", 0.7828, 0.224, 0.6538], ["O", 0.355, 0.967, 0.6852], ["O", 0.269, 0.2201, 0.3228], ["O", 0.7329, 0.6075, 0.5349], ["O", 0.9572, 0.5913, 0.4069], ["Ga", 0.7778, 0.9258, 0.8809], ["O", 0.9932, 0.9534, 0.4276], ["Ga", 0.9363, 0.8533, 0.058], ["Ga", 0.6585, 0.9733, 0.6661], ["Ga", 0.8969, 0.6849, 0.284], ["O", 0.7929, 0.3329, 0.8772], ["O", 0.5527, 0.2294, 0.8279], ["La", 0.6537, 0.6197, 0.1274], ["O", 0.6732, 0.4369, 0.7263], ["O", 0.6304, 0.4065, 0.1085], ["Ga", 0.1689, 0.2929, 0.6456], ["O", 0.87, 0.9863, 0.9932], ["Ga", 0.5908, 0.1516, 0.9603], ["Ga", 0.1142, 0.0591, 0.0121], ["O", 0.5114, 0.6878, 0.9414], ["O", 0.7148, 0.1933, 0.0429], ["O", 0.0918, 0.9973, 0.6508], ["O", 0.0083, 0.7539, 0.6114], ["Ga", 0.0518, 0.9133, 0.2794], ["O", 0.3697, 0.8927, 0.025], ["Ga", 0.2935, 0.4293, 0.1678], ["O", 0.0121, 0.5548, 0.153], ["Ga", 0.5316, 0.8431, 0.0051], ["O", 0.2029, 0.8476, 0.836], ["Ga", 0.3778, 0.6103, 0.0097], ["Ga", 0.8167, 0.518, 0.4242], ["O", 0.3882, 0.0063, 0.448], ["O", 0.7684, 0.5732, 0.2848], ["O", 0.8886, 0.3284, 0.1275], ["O", 0.2047, 0.832, 0.4753], ["Ga", 0.934, 0.736, 0.7629], ["Ga", 0.9254, 0.6076, 0.0181], ["O", 0.5424, 0.0083, 0.9987], ["O", 0.1643, 0.3582, 0.794], ["O", 0.5912, 0.8335, 0.6939], ["O", 0.6761, 0.8161, 0.9213], ["O", 0.7526, 0.0618, 0.3506], ["Ga", 0.7615, 0.3553, 0.0331], ["La", 0.3514, 0.3057, 0.866], ["O", 0.7833, 0.6541, 0.7729], ["O", 0.0621, 0.752, 0.2728], ["O", 0.4154, 0.0312, 0.2307], ["O", 0.0099, 0.473, 0.9567], ["O", 0.5758, 0.7924, 0.4476], ["O", 0.827, 0.3702, 0.4735], ["O", 0.7863, 0.5316, 0.9796], ["La", 0.8475, 0.1213, 0.1669], ["O", 0.9186, 0.9341, 0.2039], ["O", 0.2394, 0.5571, 0.2617], ["Ga", 0.0716, 0.8835, 0.5484], ["Ga", 0.8962, 0.3339, 0.6102], ["Ga", 0.2841, 0.9211, 0.3599], ["O", 0.7673, 0.9113, 0.558], ["O", 0.3805, 0.8085, 0.3096], ["O", 0.0676, 0.6192, 0.7666], ["O", 0.5583, 0.2038, 0.2908], ["O", 0.3438, 0.4514, 0.0191], ["O", 0.8623, 0.7214, 0.1273], ["Ga", 0.228, 0.8349, 0.9947], ["Ga", 0.627, 0.7185, 0.7996], ["Ga", 0.7946, 0.4946, 0.8162], ["Ga", 0.186, 0.1748, 0.2009], ["O", 0.1807, 0.9986, 0.2718], ["O", 0.5979, 0.816, 0.147], ["O", 0.0195, 0.2374, 0.6277], ["La", 0.9397, 0.0866, 0.7482], ["O", 0.5717, 0.4162, 0.4973], ["O", 0.921, 0.451, 0.717], ["O", 0.0453, 0.14, 0.1296], ["O", 0.5295, 0.6239, 0.6917], ["O", 0.282, 0.6644, 0.6512], ["O", 0.4171, 0.388, 0.2527], ["O", 0.3957, 0.4117, 0.7044], ["Ga", 0.6166, 0.5184, 0.6036], ["Ga", 0.8368, 0.9472, 0.414], ["Ga", 0.3852, 0.562, 0.7286], ["Ga", 0.2013, 0.7, 0.785], ["O", 0.8077, 0.795, 0.3694], ["O", 0.1204, 0.0818, 0.8585], ["O", 0.3747, 0.6088, 0.447], ["O", 0.437, 0.2168, 0.4917], ["O", 0.4647, 0.2145, 0.0492], ["O", 0.8892, 0.8887, 0.7721], ["O", 0.5679, 0.0776, 0.595], ["Ga", 0.7185, 0.7622, 0.5023], ["Ga", 0.0246, 0.3995, 0.1006], ["O", 0.1815, 0.4186, 0.548], ["O", 0.7216, 0.0466, 0.7948], ["Ga", 0.5267, 0.3055, 0.1706], ["La", 0.3694, 0.4026, 0.4605], ["Ga", 0.4074, 0.1472, 0.3446], ["Ga", 0.3777, 0.6517, 0.2956], ["La", 0.4164, 0.7976, 0.5628], ["La", 0.129, 0.6136, 0.5061], ["O", 0.2569, 0.1197, 0.0589], ["O", 0.4487, 0.6171, 0.1594]]}, "structure_after_r2scan": {"lattice_angstrom": [[11.571, 0.063, 0.243], [0.063, 11.647, -0.158], [0.243, -0.158, 11.593]], "sites_fractional": [["La", 0.6517, 0.2259, 0.4708], ["Ga", 0.4054, 0.0535, 0.0759], ["Ga", 0.1362, 0.6478, 0.1819], ["Ga", 0.054, 0.4636, 0.8026], ["Ga", 0.6884, 0.2854, 0.7645], ["O", 0.2325, 0.691, 0.0608], ["O", 0.0962, 0.9058, 0.0612], ["O", 0.1595, 0.3421, 0.1524], ["Ga", 0.4003, 0.0947, 0.5939], ["La", 0.5715, 0.9212, 0.3034], ["O", 0.9626, 0.7415, 0.9305], ["O", 0.3078, 0.607, 0.8616], ["Ga", 0.2097, 0.9877, 0.7586], ["O", 0.2853, 0.186, 0.6763], ["O", 0.7851, 0.221, 0.6486], ["O", 0.3517, 0.9684, 0.6887], ["O", 0.2673, 0.2202, 0.3281], ["O", 0.7356, 0.6088, 0.534], ["O", 0.962, 0.5899, 0.4038], ["Ga", 0.7735, 0.9288, 0.8867], ["O", 0.9908, 0.955, 0.4324], ["Ga", 0.9327, 0.8553, 0.0616], ["Ga", 0.652, 0.9768, 0.6735], ["Ga", 0.8987, 0.6824, 0.283], ["O", 0.7967, 0.3329, 0.8694], ["O", 0.5541, 0.2339, 0.8265], ["La", 0.6556, 0.6154, 0.1305], ["O", 0.6748, 0.4401, 0.7253], ["O", 0.6312, 0.4069, 0.1044], ["Ga", 0.1713, 0.2908, 0.6393], ["O", 0.8648, 0.9859, 0.9995], ["Ga", 0.5998, 0.142, 0.9458], ["Ga", 0.115, 0.0596, 0.0209], ["O", 0.512, 0.6858, 0.9393], ["O", 0.7157, 0.1919, 0.0363], ["O", 0.091, 0.9925, 0.6581], ["O", 0.0053, 0.7539, 0.6124], ["Ga", 0.0505, 0.9178, 0.2778], ["O", 0.3706, 0.894, 0.026], ["Ga", 0.2932, 0.4293, 0.1665], ["O", 0.0098, 0.5584, 0.153], ["Ga", 0.532, 0.8409, 0.008], ["O", 0.203, 0.8427, 0.8428], ["Ga", 0.3792, 0.6084, 0.0083], ["Ga", 0.8219, 0.5158, 0.4213], ["O", 0.3881, 0.0046, 0.4499], ["O", 0.7729, 0.5699, 0.284], ["O", 0.8887, 0.3284, 0.1199], ["O", 0.2043, 0.831, 0.4777], ["Ga", 0.9297, 0.7398, 0.7626], ["Ga", 0.9277, 0.6106, 0.0149], ["O", 0.5471, 0.0044, 0.9966], ["O", 0.1632, 0.3542, 0.7904], ["O", 0.5872, 0.8366, 0.6991], ["O", 0.6769, 0.8145, 0.9209], ["O", 0.7494, 0.0621, 0.356], ["Ga", 0.7639, 0.3516, 0.0266], ["La", 0.3535, 0.3068, 0.8571], ["O", 0.7832, 0.6557, 0.7697], ["O", 0.0578, 0.7569, 0.2716], ["O", 0.4199, 0.0314, 0.2301], ["O", 0.0153, 0.4752, 0.9558], ["O", 0.575, 0.7899, 0.4494], ["O", 0.8323, 0.3687, 0.4701], ["O", 0.7897, 0.5344, 0.9755], ["La", 0.8397, 0.1246, 0.1693], ["O", 0.9143, 0.9397, 0.2106], ["O", 0.2362, 0.5597, 0.2616], ["Ga", 0.0665, 0.8831, 0.5489], ["Ga", 0.9, 0.329, 0.6032], ["Ga", 0.2825, 0.922, 0.3634], ["O", 0.7624, 0.914, 0.561], ["O", 0.3818, 0.8084, 0.3099], ["O", 0.066, 0.6157, 0.7615], ["O", 0.5641, 0.2063, 0.2844], ["O", 0.3436, 0.4509, 0.0161], ["O", 0.862, 0.7236, 0.1283], ["Ga", 0.2302, 0.8353, 0.0016], ["Ga", 0.6245, 0.7197, 0.7989], ["Ga", 0.796, 0.4982, 0.8122], ["Ga", 0.1846, 0.18, 0.2067], ["O", 0.182, 0.9979, 0.2759], ["O", 0.597, 0.8134, 0.1475], ["O", 0.0231, 0.2324, 0.6232], ["La", 0.9399, 0.0918, 0.754], ["O", 0.5775, 0.418, 0.4932], ["O", 0.924, 0.4485, 0.7111], ["O", 0.0431, 0.1408, 0.1428], ["O", 0.5303, 0.6267, 0.6892], ["O", 0.2816, 0.663, 0.6532], ["O", 0.4143, 0.3845, 0.2482], ["O", 0.4006, 0.4135, 0.6976], ["Ga", 0.6209, 0.5183, 0.6024], ["Ga", 0.8349, 0.9471, 0.4149], ["Ga", 0.3865, 0.5635, 0.7258], ["Ga", 0.1969, 0.6938, 0.7912], ["O", 0.807, 0.7945, 0.371], ["O", 0.1179, 0.0786, 0.8664], ["O", 0.3681, 0.6082, 0.4442], ["O", 0.4415, 0.2156, 0.4865], ["O", 0.4674, 0.21, 0.044], ["O", 0.8856, 0.8949, 0.7725], ["O", 0.5651, 0.0807, 0.6014], ["Ga", 0.7164, 0.7635, 0.5059], ["Ga", 0.0245, 0.4026, 0.0995], ["O", 0.1828, 0.4178, 0.5467], ["O", 0.7107, 0.0507, 0.8081], ["Ga", 0.5292, 0.3012, 0.1631], ["La", 0.3762, 0.4042, 0.4589], ["Ga", 0.4091, 0.1494, 0.3414], ["Ga", 0.374, 0.6526, 0.2944], ["La", 0.4117, 0.7983, 0.5656], ["La", 0.1293, 0.6104, 0.5078], ["O", 0.257, 0.1179, 0.0642], ["O", 0.449, 0.6141, 0.1566]]}, "run_times": ["r²SCAN and HSE06 on the channel's crystal in our DFT code (8 atoms): 8 s on 16 vCPUs (Intel Xeon).", "melt, quench and vibrations of the glass with PET-MAD, 6 runs (115 atoms): 2,805 to 3,115 s each on 4 vCPUs (AMD EPYC).", "r²SCAN relaxation of the glass in our DFT code, 6 runs (115 atoms): 160 to 260 s each on 16 vCPUs (AMD EPYC, Intel Xeon).", "levels of the glass in our DFT code, once with HSE06 and twice with dielectric-dependent PBE0, 6 runs (115 atoms): 448 to 508 s each on 16 vCPUs (AMD EPYC).", "melt and quench of the insulator on the channel with PET-MAD, 10 runs (290 atoms): 1,436 to 1,788 s each on 16 vCPUs (AMD EPYC).", "r²SCAN relaxation of the stack in our DFT code, 10 runs (386 atoms): 267 to 905 s each on 16 vCPUs (AMD EPYC, Intel Xeon)."]}